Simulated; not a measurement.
{"subject": "Diffusion of Mg along the Σ11 (332)[1-10] symmetric tilt boundary of Mo (bcc)", "series": ["Solutes and the host's own atoms diffusing along the Σ11 (332)[1-10] symmetric tilt boundary of Mo (bcc), in which the moving element changes", "Diffusion of Mg along grain boundaries of Mo (bcc), in which the boundary changes", "Diffusion of Mg along the Σ11 (332)[1-10] symmetric tilt boundary of metals, in which the host changes"], "method": "Plane-wave PAW r²SCAN, at a cutoff of 450 eV, with no spin–orbit coupling, zero-point energy, tunnelling or entropy. The periodic cell has 152 sites and one defect, 10.3 Å from its images. Its size is fixed, as are the atoms at its second boundary, 13.0 Å away. The perfect crystal's cell has 128 sites, and meshes that are about as dense. A learned potential proposed the defect's forms and the hops between them, some of several atoms at once, within about 4.5 Å of the boundary. An optimiser of ours then relaxed on r²SCAN's forces the forms that might be lowest, and the forms and saddles of the lowest routes, aiming at 0.03 eV/Å, on 4 k-points and with a Gaussian smearing of 0.25 eV. Those runs had no spin. It passed by those of the host's hops that the potential, corrected by the case's DFT results, put about 0.3 eV or more under their route's top. Hops in which atoms pass from site to site in a ring round the cell were left out. Each relaxed hop was traced from end to end, in steps that move no atom by more than about 1 Å, so a short one may have no points but its ends and its top. No frequencies were calculated. Each energy is a single point on 24 k-points, with a search for lower electronic states, extrapolated from a smearing of 0.15 eV. There the program solves a few k-points and interpolates to the rest, and the search's trials take a coarser mesh. The other methods are such single points on r²SCAN's deciding structures, on 24 k-points, scaled to their own volume of Mo: PBEsol (300 eV, lengths × 0.9932) and RPBE (300 eV, lengths × 1.008). Lengths, charges and moments are r²SCAN's. A route is a chain of hops that carries Mg on without end, at least partly along the named direction, and its migration barrier is its highest point over that defect's lowest form. A guest and its vacancy or extra atom travel together, within about half the cell's width, so routes on which they part are left out. Each activation energy counts from the lowest state in its own cell, so where the boundary binds the mover it can have a higher one than the crystal and still carry more. An activation energy adds the cost of forming that defect from the lowest state of Mg in the same cell, with the host's atoms taken from or given to the perfect crystal.", "known_errors": "In random cases without a gap, a second search, twice as hard and on another potential, changed the easiest direction's value by 0.03 eV on average (2% of the mean value), and by over 0.1 eV in 4 of 32, and the other direction's by 0.02 eV on average (1% of the mean value), and by over 0.1 eV in 3 of 32. In tests, mostly of metals' grain boundaries, a new search in a cell of about twice the area changed the easiest direction's value by 0.15 eV on average (8% of the mean value), and by over 0.1 eV in 7 of 12, and the other direction's by 0.13 eV on average (6% of the mean value), and by over 0.1 eV in 3 of 11. One ordered boundary or interface at 0 K isn't a real one, which is more disordered and has many routes.", "lab_check": "This sort missed its lab check, of activation energies in metals. Differences between guests in one metal were off by 0.41 eV, or 148% of their measured size. Differences between metals' self-diffusion were off by 0.50 eV, or 54% of their measured size. Most guests' measurements are of the triple product, which includes segregation, and were compared with the route's top over the guest in the perfect crystal. The median of three of our higher-energy boundaries stood for a polycrystal. Each was taken in its easiest direction, though a real polycrystal needs the harder ones too.", "clean_boundary": {"method": "r²SCAN", "crystal": "bcc", "sigma": 11, "disorientation_deg": 50.48, "energy_J_m2": 1.934, "excess_volume_A": 0.22, "work_of_separation_J_m2": 4.58, "roomiest_hole_radius_A": 2.0, "roomiest_hole_radius_in_the_bulk_A": 1.76, "repeat_in_coincidence_cells": 1, "found_by": "A search of 5,443 trials on interatomic potentials, ranked by the learned PET-MAD, varied the grains' slide, the boundary's number of atoms and its repeat, at the crystal's composition. r²SCAN relaxed the lowest candidates, and this is the lowest of those that ended soundly, or the simplest that ties with it. Another form lies within 3% of its energy."}, "in_the_perfect_crystal": [{"defect": "Mg on a site", "searched": {"PET-MAD": {"starts": 5, "forms": 1}, "r²SCAN": {"forms": 1}}, "forms": [{"form": "A", "Mg": {"neighbours_A": {"Mo": [2.78, 2.78, 2.78, 2.78, 2.78, 2.78, 2.78, 2.78, 3.12, 3.12, 3.12, 3.12, 3.12, 3.12]}, "next_atom_beyond_those_A": 4.46, "Voronoi_volume_A3": 16.1, "from_the_nearest_Mo_site_A": 0.0, "Bader_charge_e": 1.56}, "over_the_lowest_form_eV": {"r²SCAN": 0.0}}], "lowest_form_over_the_lowest_state_of_Mg_here_eV": {"r²SCAN": 0.0, "PBEsol": 0.0, "RPBE": 0.0}}, {"defect": "Mg in place of Mo, with one Mo vacancy", "searched": {"PET-MAD": {"starts": 25, "forms": 6, "paths": 12}, "r²SCAN": {"forms": 2, "paths": 2}}, "forms": [{"form": "A", "Mg": {"neighbours_A": {"Mo": [2.75, 2.75, 2.75, 2.82, 2.82, 2.82, 2.93, 3.03, 3.03, 3.03, 3.22, 3.22, 3.22]}, "next_atom_beyond_those_A": 4.27, "Voronoi_volume_A3": 18.2, "from_the_nearest_Mo_site_A": 0.19, "Bader_charge_e": 1.55}, "emptiest_Mo_site_before_it_was_emptied": {"neighbours_A": {"Mo": [2.73, 2.73, 2.73, 2.73, 2.73, 2.73, 2.73, 2.73, 3.15, 3.15, 3.15, 3.15, 3.15, 3.15]}, "next_atom_beyond_those_A": 4.46, "Voronoi_volume_A3": 15.6}, "nearest_atom_to_that_site_now_A": 2.54, "Mg_to_that_A": 2.54, "over_the_lowest_form_eV": {"r²SCAN": 0.0}}, {"form": "B", "Mg": {"neighbours_A": {"Mo": [2.78, 2.78, 2.78, 2.78, 2.78, 2.78, 2.78, 2.78, 3.11, 3.11, 3.11, 3.12, 3.13, 3.13]}, "next_atom_beyond_those_A": 4.45, "Voronoi_volume_A3": 16.2, "from_the_nearest_Mo_site_A": 0.01, "Bader_charge_e": 1.56}, "emptiest_Mo_site_before_it_was_emptied": {"neighbours_A": {"Mo": [2.73, 2.73, 2.73, 2.73, 2.73, 2.73, 2.73, 2.73, 3.15, 3.15, 3.15, 3.15, 3.15, 3.15]}, "next_atom_beyond_those_A": 4.46, "Voronoi_volume_A3": 15.6}, "nearest_atom_to_that_site_now_A": 2.68, "Mg_to_that_A": 4.45, "over_the_lowest_form_eV": {"r²SCAN": 0.2}}], "lowest_form_over_the_lowest_state_of_Mg_here_eV": {"r²SCAN": 2.92, "PBEsol": 2.84, "RPBE": 2.62}, "main_hops": [{"hop": 1, "between_forms": ["A", "A"], "atoms_that_move_A": [["Mg", 2.35]], "Mg_at_the_top": {"neighbours_A": {"Mo": [2.71, 2.71, 2.71, 2.71, 2.71, 2.71]}, "next_atom_beyond_those_A": 3.38, "Voronoi_volume_A3": 19.9, "Bader_charge_e": 1.54}, "top_over_its_two_ends_eV": {"r²SCAN": [0.64, 0.64]}, "top_over_the_lowest_form_eV": {"r²SCAN": 0.64}}, {"hop": 2, "between_forms": ["A", "B"], "atoms_that_move_A": [["Mo", 2.66]], "Mo_at_the_top": {"neighbours_A": {"Mo": [2.65, 2.66, 2.66, 2.69, 2.69, 2.7]}, "next_atom_beyond_those_A": 3.14, "Voronoi_volume_A3": 19.2, "Bader_charge_e": 0.04}, "top_over_its_two_ends_eV": {"r²SCAN": [1.4, 1.2]}, "top_over_the_lowest_form_eV": {"r²SCAN": 1.4}}], "lowest_route_in_any_direction": {"hops_in_a_repeat": 7, "repeat_A": 2.74, "highest_hop": 2, "migration_barrier_eV": {"r²SCAN": 1.4, "PBEsol": 1.31, "RPBE": 1.24}}}, {"defect": "Mg as an interstitial, or on a site beside an interstitial Mo atom", "not_calculated": "The learned potential put this defect's forms, and any routes that it found, over 1 eV above another's."}], "at_the_boundary": [{"defect": "Mg on a site", "searched": {"PET-MAD": {"starts": 23, "forms": 8}, "r²SCAN": {"forms": 2}}, "forms": [{"form": "A", "Mg": {"height_A": 0.78, "neighbours_A": {"Mo": [2.76, 2.77, 2.86, 2.86, 2.88, 2.88, 2.98, 3.06, 3.09, 3.22, 3.24, 3.24, 3.4, 3.4]}, "next_atom_beyond_those_A": 3.7, "Voronoi_volume_A3": 18.4, "from_the_nearest_Mo_site_A": 0.22, "Bader_charge_e": 1.56}, "over_the_lowest_form_eV": {"r²SCAN": 0.0}}], "lowest_form_over_the_lowest_state_of_Mg_here_eV": {"r²SCAN": 0.0, "PBEsol": 0.0, "RPBE": 0.0}}, {"defect": "Mg in place of Mo, with one Mo vacancy", "searched": {"PET-MAD": {"starts": 188, "forms": 186, "paths": 592}, "r²SCAN": {"forms": 12, "paths": 8, "further_tops_looked_at": 37}}, "forms": [{"form": "A", "Mg": {"height_A": 0.71, "neighbours_A": {"Mo": [2.8, 2.83, 2.86, 2.91, 3.02, 3.08, 3.09, 3.11, 3.12, 3.18, 3.21, 3.36, 3.41]}, "next_atom_beyond_those_A": 3.54, "Voronoi_volume_A3": 20.2, "from_the_nearest_Mo_site_A": 0.32, "Bader_charge_e": 1.55}, "emptiest_Mo_site_before_it_was_emptied": {"height_A": 0.65, "neighbours_A": {"Mo": [2.53, 2.55, 2.66, 2.66, 2.66, 2.92, 2.92, 3.0, 3.0, 3.01, 3.01, 3.11]}, "next_atom_beyond_those_A": 4.18, "Voronoi_volume_A3": 15.6}, "nearest_atom_to_that_site_now_A": 2.34, "Mg_to_that_A": 2.45, "over_the_lowest_form_eV": {"r²SCAN": 0.0}}, {"form": "B", "Mg": {"height_A": 0.69, "neighbours_A": {"Mo": [2.79, 2.82, 2.83, 2.88, 2.93, 3.0, 3.05, 3.1, 3.12, 3.15, 3.23, 3.37, 3.48]}, "next_atom_beyond_those_A": 3.51, "Voronoi_volume_A3": 19.4, "from_the_nearest_Mo_site_A": 0.29, "Bader_charge_e": 1.54}, "emptiest_Mo_site_before_it_was_emptied": {"height_A": 0.65, "neighbours_A": {"Mo": [2.53, 2.55, 2.66, 2.66, 2.66, 2.92, 2.92, 3.0, 3.0, 3.01, 3.01, 3.11]}, "next_atom_beyond_those_A": 4.18, "Voronoi_volume_A3": 15.6}, "nearest_atom_to_that_site_now_A": 2.37, "Mg_to_that_A": 2.77, "over_the_lowest_form_eV": {"r²SCAN": 0.48}}, {"form": "C", "Mg": {"height_A": 0.61, "neighbours_A": {"Mo": [2.55, 2.6, 2.69, 2.74, 2.75, 2.83, 2.94, 2.94, 2.97, 2.97, 3.06]}, "next_atom_beyond_those_A": 4.08, "Voronoi_volume_A3": 16.4, "from_the_nearest_Mo_site_A": 0.07, "Bader_charge_e": 1.5}, "emptiest_Mo_site_before_it_was_emptied": {"height_A": 0.65, "neighbours_A": {"Mo": [2.53, 2.55, 2.66, 2.66, 2.66, 2.92, 2.92, 3.0, 3.0, 3.01, 3.01, 3.11]}, "next_atom_beyond_those_A": 4.18, "Voronoi_volume_A3": 15.6}, "nearest_atom_to_that_site_now_A": 2.28, "Mg_to_that_A": 2.95, "over_the_lowest_form_eV": {"r²SCAN": 0.64}}, {"form": "D", "Mg": {"height_A": 0.6, "neighbours_A": {"Mo": [2.56, 2.63, 2.67, 2.78, 2.79, 2.94, 2.94, 2.94, 2.94, 2.95, 3.15]}, "next_atom_beyond_those_A": 4.13, "Voronoi_volume_A3": 16.7, "from_the_nearest_Mo_site_A": 0.07, "Bader_charge_e": 1.5}, "emptiest_Mo_site_before_it_was_emptied": {"height_A": 0.65, "neighbours_A": {"Mo": [2.53, 2.55, 2.66, 2.66, 2.66, 2.92, 2.92, 3.0, 3.0, 3.01, 3.01, 3.11]}, "next_atom_beyond_those_A": 4.18, "Voronoi_volume_A3": 15.6}, "nearest_atom_to_that_site_now_A": 2.39, "Mg_to_that_A": 2.85, "over_the_lowest_form_eV": {"r²SCAN": 0.68}}, {"form": "E", "Mg": {"height_A": 0.6, "neighbours_A": {"Mo": [2.59, 2.64, 2.71, 2.78, 2.84, 2.85, 2.91, 2.94, 3.0, 3.04, 3.15]}, "next_atom_beyond_those_A": 4.1, "Voronoi_volume_A3": 18.0, "from_the_nearest_Mo_site_A": 0.11, "Bader_charge_e": 1.5}, "emptiest_Mo_site_before_it_was_emptied": {"height_A": 0.96, "neighbours_A": {"Mo": [2.66, 2.66, 2.78, 2.81, 2.81, 2.87, 3.0, 3.0, 3.24, 3.24, 3.25, 3.25, 3.25, 3.43]}, "next_atom_beyond_those_A": 3.78, "Voronoi_volume_A3": 17.8}, "nearest_atom_to_that_site_now_A": 2.43, "Mg_to_that_A": 2.89, "over_the_lowest_form_eV": {"r²SCAN": 1.56}}, {"form": "F", "Mg": {"height_A": 0.58, "neighbours_A": {"Mo": [2.57, 2.64, 2.65, 2.78, 2.78, 2.84, 2.89, 2.89, 2.97, 2.97, 3.13, 3.14]}, "next_atom_beyond_those_A": 4.06, "Voronoi_volume_A3": 16.0, "from_the_nearest_Mo_site_A": 0.08, "Bader_charge_e": 1.53}, "emptiest_Mo_site_before_it_was_emptied": {"height_A": 3.15, "neighbours_A": {"Mo": [2.55, 2.68, 2.71, 2.71, 2.71, 2.74, 2.74, 2.74, 3.14, 3.14, 3.14, 3.15, 3.25, 3.25]}, "next_atom_beyond_those_A": 4.34, "Voronoi_volume_A3": 15.3}, "nearest_atom_to_that_site_now_A": 1.8, "Mg_to_that_A": 4.29, "over_the_lowest_form_eV": {"r²SCAN": 1.6}}], "lowest_form_over_the_lowest_state_of_Mg_here_eV": {"r²SCAN": 1.37, "PBEsol": 1.44, "RPBE": 1.29}, "main_hops": [{"hop": 1, "between_forms": ["D", "C"], "atoms_that_move_A": [["Mg", 2.88]], "Mg_at_the_top": {"height_A": 0.09, "neighbours_A": {"Mo": [2.47, 2.65, 2.65, 2.65]}, "next_atom_beyond_those_A": 3.1, "Voronoi_volume_A3": 19.4, "Bader_charge_e": 1.51}, "top_over_its_two_ends_eV": {"r²SCAN": [0.96, 1.01]}, "top_over_the_lowest_form_eV": {"r²SCAN": 1.65}}, {"hop": 2, "between_forms": ["D", "F"], "atoms_that_move_A": [["Mo", 1.68]], "Mo_at_the_top": {"height_A": 2.08, "neighbours_A": {"Mo": [2.51, 2.71, 2.71, 2.76, 2.81, 2.81, 3.08, 3.09]}, "next_atom_beyond_those_A": 3.31, "Voronoi_volume_A3": 19.0, "Bader_charge_e": 0.01}, "top_over_its_two_ends_eV": {"r²SCAN": [1.2, 0.29]}, "top_over_the_lowest_form_eV": {"r²SCAN": 1.88}}, {"hop": 3, "between_forms": ["E", "B"], "atoms_that_move_A": [["Mg", 2.66]], "Mg_at_the_top": {"height_A": 0.27, "neighbours_A": {"Mo": [2.58, 2.64, 2.72, 2.76, 2.78, 3.04, 3.12]}, "next_atom_beyond_those_A": 3.5, "Voronoi_volume_A3": 21.1, "Bader_charge_e": 1.5}, "top_over_its_two_ends_eV": {"r²SCAN": [0.38, 1.46]}, "top_over_the_lowest_form_eV": {"r²SCAN": 1.94}}, {"hop": 4, "between_forms": ["D", "E"], "atoms_that_move_A": [["Mo", 2.44]], "Mo_at_the_top": {"height_A": 0.67, "neighbours_A": {"Mo": [2.53, 2.63, 2.71, 2.74, 2.99, 3.14, 3.16], "Mg": [2.8]}, "next_atom_beyond_those_A": 3.44, "Voronoi_volume_A3": 20.2, "Bader_charge_e": -0.11}, "top_over_its_two_ends_eV": {"r²SCAN": [1.29, 0.42]}, "top_over_the_lowest_form_eV": {"r²SCAN": 1.98}}], "lowest_route_along_[1-10]": {"hops_in_a_repeat": 10, "repeat_A": {"[1-10]": 4.46, "[11-3]": 0.0}, "highest_hop": 4, "migration_barrier_eV": {"r²SCAN": 1.98, "PBEsol": 2.02, "RPBE": 1.9}}, "lowest_route_along_[11-3]": {"hops_in_a_repeat": 8, "repeat_A": {"[1-10]": 0.0, "[11-3]": 5.22}, "highest_hop": 2, "migration_barrier_eV": {"r²SCAN": 1.88, "PBEsol": 1.82, "RPBE": 1.78}}}, {"defect": "Mg as an interstitial, or on a site beside an interstitial Mo atom", "searched": {"PET-MAD": {"starts": 149, "forms": 98, "paths": 1901}, "r²SCAN": {"forms": 19, "paths": 12, "further_tops_looked_at": 66}}, "forms": [{"form": "A", "Mg": {"height_A": 0.66, "neighbours_A": {"Mo": [2.76, 2.77, 2.87, 2.87, 2.9, 2.91, 3.13, 3.16, 3.19, 3.21, 3.21, 3.22, 3.3]}, "next_atom_beyond_those_A": 3.59, "Voronoi_volume_A3": 18.9, "from_the_nearest_Mo_site_A": 0.31, "Bader_charge_e": 1.56}, "Mo_atom_farthest_off_a_site": {"height_A": 0.87, "neighbours_A": {"Mo": [2.28, 2.38, 2.54, 2.69, 2.69, 2.73, 2.73, 2.9, 2.9]}, "next_atom_beyond_those_A": 3.16, "Voronoi_volume_A3": 14.2, "from_the_nearest_Mo_site_A": 1.74}, "Mg_to_that_A": 3.16, "host_atoms_well_off_their_sites": 1, "over_the_lowest_form_eV": {"r²SCAN": 0.0}}, {"form": "B", "Mg": {"height_A": 0.71, "neighbours_A": {"Mo": [2.76, 2.76, 2.87, 2.87, 2.9, 2.9, 3.11, 3.11, 3.13, 3.18, 3.24, 3.25, 3.35]}, "next_atom_beyond_those_A": 3.53, "Voronoi_volume_A3": 18.8, "from_the_nearest_Mo_site_A": 0.26, "Bader_charge_e": 1.56}, "Mo_atom_farthest_off_a_site": {"height_A": 0.82, "neighbours_A": {"Mo": [2.28, 2.34, 2.56, 2.7, 2.71, 2.75, 2.76, 2.89]}, "next_atom_beyond_those_A": 2.89, "Voronoi_volume_A3": 14.2, "from_the_nearest_Mo_site_A": 1.77}, "Mg_to_that_A": 3.11, "host_atoms_well_off_their_sites": 1, "over_the_lowest_form_eV": {"r²SCAN": 0.02}}, {"form": "C", "Mg": {"height_A": 0.77, "neighbours_A": {"Mo": [2.35, 2.4, 2.53, 2.68, 2.69, 2.77, 2.77, 2.78, 2.79]}, "next_atom_beyond_those_A": 3.19, "Voronoi_volume_A3": 14.2, "from_the_nearest_Mo_site_A": 1.82, "Bader_charge_e": 1.49}, "over_the_lowest_form_eV": {"r²SCAN": 0.18}}, {"form": "D", "Mg": {"height_A": 0.63, "neighbours_A": {"Mo": [2.63, 2.69, 2.73, 2.77, 2.77, 2.83, 2.9, 2.94, 2.97, 2.99, 3.11, 3.27, 3.29]}, "next_atom_beyond_those_A": 4.17, "Voronoi_volume_A3": 16.5, "from_the_nearest_Mo_site_A": 0.07, "Bader_charge_e": 1.53}, "Mo_atom_farthest_off_a_site": {"height_A": 0.81, "neighbours_A": {"Mo": [2.29, 2.35, 2.55, 2.67, 2.72, 2.77, 2.85, 2.88], "Mg": [2.77]}, "next_atom_beyond_those_A": 3.15, "Voronoi_volume_A3": 14.2, "from_the_nearest_Mo_site_A": 1.79}, "Mg_to_that_A": 2.77, "host_atoms_well_off_their_sites": 2, "over_the_lowest_form_eV": {"r²SCAN": 0.48}}, {"form": "E", "Mg": {"height_A": 1.39, "neighbours_A": {"Mo": [2.49, 2.58, 2.67, 2.67, 2.85, 2.88, 2.97, 2.97, 3.07, 3.07, 3.08, 3.08, 3.22]}, "next_atom_beyond_those_A": 3.74, "Voronoi_volume_A3": 16.0, "from_the_nearest_Mo_site_A": 0.52, "Bader_charge_e": 1.54}, "Mo_atom_farthest_off_a_site": {"height_A": 0.88, "neighbours_A": {"Mo": [2.31, 2.41, 2.63, 2.63, 2.82, 2.83, 2.84, 2.84], "Mg": [2.49]}, "next_atom_beyond_those_A": 3.23, "Voronoi_volume_A3": 14.1, "from_the_nearest_Mo_site_A": 1.86}, "Mg_to_that_A": 2.49, "host_atoms_well_off_their_sites": 2, "over_the_lowest_form_eV": {"r²SCAN": 0.5}}, {"form": "F", "Mg": {"height_A": 0.15, "neighbours_A": {"Mo": [2.44, 2.54, 2.68, 2.68, 2.82, 2.87, 2.89, 2.89, 3.03, 3.04]}, "next_atom_beyond_those_A": 3.24, "Voronoi_volume_A3": 16.0, "from_the_nearest_Mo_site_A": 1.12, "Bader_charge_e": 1.53}, "Mo_atom_farthest_off_a_site": {"height_A": 2.2, "neighbours_A": {"Mo": [2.29, 2.5, 2.64, 2.64, 2.8, 2.8, 2.88, 2.89], "Mg": [2.44]}, "next_atom_beyond_those_A": 3.23, "Voronoi_volume_A3": 14.3, "from_the_nearest_Mo_site_A": 1.35}, "Mg_to_that_A": 2.44, "host_atoms_well_off_their_sites": 2, "over_the_lowest_form_eV": {"r²SCAN": 0.87}}, {"form": "G", "Mg": {"height_A": 0.41, "neighbours_A": {"Mo": [2.48, 2.53, 2.54, 2.63, 2.73, 2.95, 2.98, 3.02]}, "next_atom_beyond_those_A": 3.15, "Voronoi_volume_A3": 16.4, "from_the_nearest_Mo_site_A": 1.29, "Bader_charge_e": 1.49}, "Mo_atom_farthest_off_a_site": {"height_A": 0.41, "neighbours_A": {"Mo": [2.42, 2.47, 2.52, 2.69, 2.83, 2.88, 3.03, 3.13, 3.17], "Mg": [2.54]}, "next_atom_beyond_those_A": 3.49, "Voronoi_volume_A3": 15.6, "from_the_nearest_Mo_site_A": 1.31}, "Mg_to_that_A": 2.54, "host_atoms_well_off_their_sites": 1, "over_the_lowest_form_eV": {"r²SCAN": 1.11}}], "lowest_form_over_the_lowest_state_of_Mg_here_eV": {"r²SCAN": 2.1, "PBEsol": 2.12, "RPBE": 1.98}, "main_hops": [{"hop": 1, "between_forms": ["E", "C"], "atoms_that_move_A": [["Mg", 1.88], ["Mo", 1.19], ["Mo", 0.87]], "Mg_at_the_top": {"height_A": 1.3, "neighbours_A": {"Mo": [2.33, 2.48, 2.54, 2.54, 2.67, 2.83, 2.95, 2.95]}, "next_atom_beyond_those_A": 3.49, "Voronoi_volume_A3": 15.7, "Bader_charge_e": 1.5}, "top_over_its_two_ends_eV": {"r²SCAN": [0.35, 0.67]}, "top_over_the_lowest_form_eV": {"r²SCAN": 0.85}}, {"hop": 2, "between_forms": ["F", "C"], "atoms_that_move_A": [["Mo", 1.14], ["Mo", 1.08], ["Mo", 0.97], ["Mg", 0.92]], "Mg_at_the_top": {"height_A": 0.5, "neighbours_A": {"Mo": [2.31, 2.4, 2.51, 2.74, 2.74, 2.75, 2.75, 2.78, 2.79]}, "next_atom_beyond_those_A": 3.07, "Voronoi_volume_A3": 14.0, "Bader_charge_e": 1.5}, "top_over_its_two_ends_eV": {"r²SCAN": [0.21, 0.9]}, "top_over_the_lowest_form_eV": {"r²SCAN": 1.09}}, {"hop": 3, "between_forms": ["G", "one that isn't listed"], "atoms_that_move_A": [["Mo", 1.66], ["Mg", 1.37], ["Mo", 1.08]], "Mg_at_the_top": {"height_A": 0.39, "neighbours_A": {"Mo": [2.48, 2.52, 2.59, 2.64, 2.78, 2.92, 2.97, 3.1]}, "next_atom_beyond_those_A": 3.21, "Voronoi_volume_A3": 16.7, "Bader_charge_e": 1.48}, "top_over_the_lowest_form_eV": {"r²SCAN": 1.17}}, {"hop": 4, "between_forms": ["G", "D"], "atoms_that_move_A": [["Mo", 1.74], ["Mg", 1.23], ["Mo", 0.96]], "Mg_at_the_top": {"height_A": 0.54, "neighbours_A": {"Mo": [2.54, 2.58, 2.67, 2.7, 2.71, 2.8, 2.8, 2.83, 3.06]}, "next_atom_beyond_those_A": 3.34, "Voronoi_volume_A3": 16.3, "Bader_charge_e": 1.49}, "top_over_its_two_ends_eV": {"r²SCAN": [0.14, 0.76]}, "top_over_the_lowest_form_eV": {"r²SCAN": 1.25}}], "lowest_route_along_[1-10]": {"hops_in_a_repeat": 10, "repeat_A": {"[1-10]": 4.46, "[11-3]": 0.0}, "highest_hop": 4, "migration_barrier_eV": {"r²SCAN": 1.25, "PBEsol": 1.32, "RPBE": 1.27}}, "lowest_route_along_[11-3]": {"hops_in_a_repeat": 8, "repeat_A": {"[1-10]": 0.0, "[11-3]": 5.22}, "highest_hop": 2, "migration_barrier_eV": {"r²SCAN": 1.09, "PBEsol": 1.13, "RPBE": 1.17}}}], "result": {"in the perfect crystal": {"carried_in_r²SCAN_by": "Mg in place of Mo, with one Mo vacancy", "activation_energy_eV": {"r²SCAN": 4.31, "PBEsol": 4.15, "RPBE": 3.86}}, "along [1-10]": {"carried_in_r²SCAN_by": "Mg in place of Mo, with one Mo vacancy", "activation_energy_eV": {"r²SCAN": 3.34, "PBEsol": 3.43, "RPBE": 3.19}}, "along [11-3]": {"carried_in_r²SCAN_by": "Mg as an interstitial, or on a site beside an interstitial Mo atom", "activation_energy_eV": {"r²SCAN": 3.19, "PBEsol": 3.24, "RPBE": 3.07}}, "segregation_energy_eV_negative_if_bound": {"r²SCAN": -0.3, "PBEsol": -0.29, "RPBE": -0.3}, "easiest_top_over_the_lowest_state_in_the_perfect_crystal_eV": {"r²SCAN": 2.89, "PBEsol": 2.96, "RPBE": 2.77}, "easiest_direction_less_the_perfect_crystal_eV": {"r²SCAN": -1.13, "PBEsol": -0.9, "RPBE": -0.79}, "agreement": "The methods agree on the sign. In r²SCAN, PBEsol and RPBE the activation energy is lower along the boundary. They span 0.34 eV, or 30% of the largest.", "with_the_segregation_energy_counted": {"about": "That difference plus the segregation energy is the change in the activation energy of the flux of Mg, while it's dilute and in equilibrium with the perfect crystal. A strongly bound one soon fills its sites, and then gains less.", "easiest_direction_less_the_perfect_crystal_eV": {"r²SCAN": -1.42, "PBEsol": -1.19, "RPBE": -1.09}, "agreement": "The methods agree on the sign. In r²SCAN, PBEsol and RPBE that flux has a lower activation energy along the boundary. They span 0.33 eV, or 23% of the largest."}, "log10_rates": {"about": "The common logarithm of (kT/h) exp(−E/kT), per second, with that activation energy as E. The prefactor is assumed, and entropies and correlation are left out, so it may be off by a few powers of ten.", "at_100_C": {"easiest direction": {"r²SCAN": -30.2, "PBEsol": -30.9, "RPBE": -28.6, "spread": 2.3}, "perfect crystal": {"r²SCAN": -45.3, "PBEsol": -43.2, "RPBE": -39.2, "spread": 6.1}}, "at_400_C": {"easiest direction": {"r²SCAN": -10.7, "PBEsol": -11.1, "RPBE": -9.8, "spread": 1.3}, "perfect crystal": {"r²SCAN": -19.1, "PBEsol": -17.9, "RPBE": -15.8, "spread": 3.3}}}}, "structures": {"of": "Mg as an interstitial, or on a site beside an interstitial Mo atom, at the boundary, relaxed in r²SCAN", "cell_A": [[8.9117, 5.225, 0.0], [-8.9117, 5.225, 0.0], [0.0, 0.0, 25.9668]], "boundary_at_z_A": 12.98, "symbols": "Mo Mo Mo Mo Mo Mo Mo Mo Mo Mo Mo Mo Mo Mo Mo Mo Mo Mo Mo Mo Mo Mo Mo Mo Mo Mo Mo Mo Mo Mo Mo Mo Mo Mo Mo Mo Mo Mo Mo Mo Mo Mo Mo Mo Mo Mo Mo Mo Mo Mo Mo Mo Mo Mo Mo Mo Mo Mo Mo Mo Mo Mo Mo Mo Mo Mo Mo Mo Mo Mo Mo Mo Mo Mo Mo Mo Mo Mo Mo Mo Mo Mo Mo Mo Mo Mo Mo Mo Mo Mo Mo Mo Mo Mo Mo Mo Mo Mo Mo Mo Mo Mo Mo Mo Mo Mo Mo Mo Mo Mo Mo Mo Mo Mo Mo Mo Mo Mo Mo Mo Mo Mo Mo Mo Mo Mo Mo Mo Mo Mo Mo Mo Mo Mo Mo Mo Mo Mo Mo Mo Mo Mo Mo Mo Mo Mo Mo Mo Mo Mo Mo Mo Mg", "lowest_form_A": [[-4.46, 6.32, 0.65], [-2.23, 10.14, 0.96], [-4.46, 8.68, 1.87], [-4.46, 6.07, 24.1], [-2.23, 7.52, 25.01], [-4.46, 8.94, 25.31], [0.0, 1.1, 0.65], [2.23, 4.91, 0.96], [0.0, 3.46, 1.87], [0.0, 0.85, 24.1], [2.23, 2.3, 25.01], [0.0, 3.71, 25.31], [0.0, 6.32, 0.65], [2.23, 10.14, 0.96], [0.0, 8.68, 1.87], [0.0, 6.07, 24.1], [2.23, 7.52, 25.01], [0.0, 8.94, 25.31], [4.46, 6.32, 0.65], [6.68, 10.14, 0.96], [4.46, 8.68, 1.87], [4.46, 6.07, 24.1], [6.68, 7.52, 25.01], [4.46, 8.94, 25.31], [-2.23, 7.25, 2.43], [-4.46, 5.81, 3.14], [-2.23, 9.62, 3.76], [-4.46, 8.18, 4.47], [-2.23, 6.76, 5.12], [-4.45, 5.33, 5.79], [-2.23, 9.11, 6.44], [-4.44, 7.69, 7.13], [-2.23, 6.28, 7.82], [-4.47, 10.06, 8.43], [-2.22, 8.63, 9.18], [-4.46, 7.18, 9.78], [-2.22, 5.73, 10.59], [-2.23, 10.32, 12.11], [-2.22, 7.87, 12.78], [-4.46, 6.64, 12.3], [-4.5, 9.38, 13.64], [-2.22, 5.57, 14.14], [-4.46, 7.04, 14.86], [-2.22, 8.43, 15.52], [-4.47, 9.89, 16.21], [-2.22, 6.08, 16.83], [-4.45, 7.51, 17.52], [-2.22, 8.92, 18.19], [-4.46, 10.35, 18.86], [-2.23, 6.55, 19.52], [-4.46, 7.97, 20.18], [-2.23, 9.4, 20.86], [-4.46, 5.59, 21.5], [-2.23, 7.03, 22.21], [-4.46, 8.43, 22.83], [-2.23, 9.87, 23.54], [2.23, 2.02, 2.44], [0.01, 0.58, 3.13], [2.22, 4.39, 3.76], [0.0, 2.96, 4.46], [2.24, 1.53, 5.12], [0.02, 0.1, 5.77], [2.23, 3.9, 6.45], [0.02, 2.49, 7.11], [2.25, 1.02, 7.81], [0.01, 4.85, 8.46], [2.25, 3.39, 9.16], [0.08, 2.01, 9.76], [2.25, 0.5, 10.56], [0.04, 4.28, 11.01], [2.21, 2.75, 12.59], [0.02, 1.41, 12.3], [0.06, 4.2, 13.61], [2.23, 0.4, 14.1], [0.03, 1.84, 14.86], [2.23, 3.22, 15.5], [0.02, 4.67, 16.18], [2.23, 0.85, 16.83], [0.01, 2.29, 17.53], [2.23, 3.7, 18.18], [0.0, 5.13, 18.84], [2.23, 1.33, 19.52], [-0.0, 2.75, 20.18], [2.23, 4.18, 20.86], [0.0, 0.37, 21.5], [2.23, 1.8, 22.2], [0.0, 3.21, 22.84], [2.23, 4.65, 23.53], [2.23, 7.25, 2.44], [0.0, 5.81, 3.14], [2.23, 9.62, 3.76], [-0.0, 8.18, 4.47], [2.22, 6.76, 5.12], [0.0, 5.33, 5.79], [2.23, 9.12, 6.45], [-0.0, 7.69, 7.13], [2.22, 6.25, 7.81], [0.02, 10.06, 8.42], [2.21, 8.62, 9.16], [0.01, 7.19, 9.79], [2.21, 5.73, 10.57], [0.07, 9.45, 11.0], [2.25, 7.97, 12.58], [0.01, 6.63, 12.3], [0.06, 9.38, 13.64], [2.24, 5.62, 14.1], [0.02, 7.05, 14.86], [2.23, 8.45, 15.5], [0.03, 9.89, 16.21], [2.23, 6.08, 16.83], [0.0, 7.5, 17.52], [2.23, 8.92, 18.19], [0.01, 10.35, 18.86], [2.23, 6.56, 19.52], [0.0, 7.97, 20.18], [2.23, 9.4, 20.86], [0.0, 5.6, 21.5], [2.23, 7.03, 22.21], [-0.0, 8.43, 22.84], [2.23, 9.87, 23.53], [6.68, 7.25, 2.43], [4.45, 5.8, 3.13], [6.68, 9.63, 3.76], [4.45, 8.19, 4.46], [6.69, 6.77, 5.07], [4.44, 5.33, 5.77], [6.68, 9.15, 6.46], [4.44, 7.71, 7.11], [6.68, 6.29, 7.63], [4.45, 10.07, 8.46], [6.69, 8.7, 9.14], [4.38, 7.23, 9.76], [6.69, 6.01, 10.02], [4.42, 9.51, 11.02], [4.4, 4.22, 11.0], [4.44, 6.64, 12.3], [4.42, 9.43, 13.61], [6.69, 5.69, 14.41], [4.44, 7.07, 14.87], [6.69, 8.49, 15.5], [4.44, 9.89, 16.18], [6.69, 6.09, 16.91], [4.45, 7.51, 17.53], [6.69, 8.94, 18.17], [4.46, 10.36, 18.85], [6.68, 6.56, 19.53], [4.46, 7.98, 20.18], [6.68, 9.4, 20.86], [4.45, 5.59, 21.5], [6.68, 7.03, 22.21], [4.46, 8.43, 22.84], [6.68, 9.88, 23.53], [6.69, 8.25, 12.32]], "top_of_the_easiest_route_A": [[-4.46, 6.32, 0.65], [-2.23, 10.14, 0.96], [-4.46, 8.68, 1.87], [-4.46, 6.07, 24.1], [-2.23, 7.52, 25.01], [-4.46, 8.94, 25.31], [0.0, 1.1, 0.65], [2.23, 4.91, 0.96], [0.0, 3.46, 1.87], [0.0, 0.85, 24.1], [2.23, 2.3, 25.01], [0.0, 3.71, 25.31], [0.0, 6.32, 0.65], [2.23, 10.14, 0.96], [0.0, 8.68, 1.87], [0.0, 6.07, 24.1], [2.23, 7.52, 25.01], [0.0, 8.94, 25.31], [4.46, 6.32, 0.65], [6.68, 10.14, 0.96], [4.46, 8.68, 1.87], [4.46, 6.07, 24.1], [6.68, 7.52, 25.01], [4.46, 8.94, 25.31], [-2.23, 7.24, 2.43], [-4.46, 5.8, 3.14], [-2.23, 9.61, 3.76], [-4.47, 8.18, 4.46], [-2.23, 6.75, 5.12], [-4.45, 5.32, 5.8], [-2.23, 9.14, 6.39], [-4.46, 7.68, 7.11], [-2.23, 6.23, 7.8], [-4.48, 10.08, 8.43], [-2.23, 8.65, 8.93], [-4.5, 7.19, 9.74], [-2.22, 5.6, 11.06], [-2.23, 8.47, 11.25], [4.36, 4.32, 11.0], [-4.42, 6.71, 12.28], [-4.44, 9.43, 13.6], [-2.22, 5.45, 14.25], [-4.49, 7.04, 14.88], [-2.22, 8.51, 15.78], [-4.47, 9.91, 16.17], [-2.22, 6.06, 16.87], [-4.48, 7.51, 17.54], [-2.22, 8.95, 18.23], [-4.46, 10.37, 18.85], [-2.23, 6.56, 19.53], [-4.46, 7.98, 20.18], [-2.22, 9.41, 20.88], [-4.46, 5.6, 21.5], [-2.23, 7.02, 22.21], [-4.46, 8.43, 22.84], [-2.23, 9.88, 23.52], [2.23, 2.02, 2.43], [0.0, 0.58, 3.14], [2.23, 4.39, 3.77], [-0.0, 2.96, 4.47], [2.22, 1.53, 5.12], [0.0, 0.1, 5.78], [2.22, 3.9, 6.46], [-0.0, 2.47, 7.13], [2.23, 1.03, 7.79], [-0.03, 4.83, 8.49], [2.23, 3.39, 9.13], [0.04, 1.97, 9.78], [2.25, 0.54, 10.55], [0.08, 4.25, 11.01], [2.23, 2.77, 12.56], [-0.03, 1.45, 12.28], [0.0, 4.22, 13.56], [2.22, 0.41, 14.05], [-0.0, 1.85, 14.81], [2.23, 3.24, 15.46], [0.04, 4.67, 16.18], [2.22, 0.86, 16.81], [0.0, 2.3, 17.5], [2.23, 3.71, 18.17], [0.01, 5.13, 18.84], [2.22, 1.33, 19.52], [0.0, 2.76, 20.17], [2.23, 4.18, 20.86], [0.0, 0.38, 21.5], [2.23, 1.8, 22.2], [0.0, 3.21, 22.83], [2.23, 4.65, 23.53], [2.23, 7.24, 2.43], [-0.0, 5.8, 3.14], [2.23, 9.61, 3.77], [0.01, 8.18, 4.46], [2.23, 6.75, 5.12], [-0.0, 5.32, 5.8], [2.24, 9.12, 6.46], [0.01, 7.68, 7.11], [2.22, 6.25, 7.79], [0.02, 10.08, 8.43], [2.23, 8.61, 9.13], [0.04, 7.19, 9.74], [2.21, 5.77, 10.55], [0.1, 9.55, 11.0], [2.24, 8.0, 12.58], [-0.03, 6.7, 12.28], [0.0, 9.43, 13.6], [2.25, 5.63, 14.06], [0.05, 7.04, 14.88], [2.24, 8.46, 15.46], [0.03, 9.91, 16.17], [2.25, 6.08, 16.81], [0.03, 7.5, 17.54], [2.23, 8.93, 18.17], [0.01, 10.37, 18.85], [2.24, 6.56, 19.52], [0.0, 7.98, 20.18], [2.23, 9.41, 20.86], [0.0, 5.6, 21.5], [2.23, 7.03, 22.2], [0.0, 8.43, 22.84], [2.23, 9.88, 23.53], [6.68, 7.25, 2.44], [4.45, 5.81, 3.14], [6.68, 9.62, 3.77], [4.45, 8.18, 4.47], [6.69, 6.77, 5.11], [4.45, 5.33, 5.78], [6.68, 9.12, 6.46], [4.46, 7.7, 7.13], [6.68, 6.28, 7.8], [4.49, 10.06, 8.49], [6.68, 8.6, 9.21], [4.42, 7.2, 9.78], [6.69, 5.88, 10.54], [4.38, 9.48, 11.01], [6.69, 8.09, 12.53], [4.49, 6.67, 12.28], [4.47, 9.44, 13.56], [6.69, 5.62, 14.1], [4.47, 7.07, 14.82], [6.69, 8.44, 15.48], [4.43, 9.89, 16.18], [6.69, 6.11, 16.83], [4.46, 7.52, 17.5], [6.69, 8.94, 18.17], [4.45, 10.36, 18.84], [6.69, 6.57, 19.52], [4.46, 7.98, 20.17], [6.68, 9.41, 20.86], [4.45, 5.6, 21.5], [6.68, 7.03, 22.21], [4.46, 8.44, 22.83], [6.68, 9.88, 23.53], [-2.22, 7.84, 13.48]]}, "run_times": ["search for forms and paths on the learned potential PET-MAD, 28 runs (127 to 153 atoms): 1 to 3,639 s each on 8 vCPUs (AMD EPYC, AMD EPYC 9755, Intel Xeon).", "search for forms and paths on the learned potential PET-MAD, 2 runs (151 to 153 atoms): 2,728 to 3,364 s each on 16 vCPUs (AMD EPYC).", "force constants on the learned potential PET-MAD, from which DFT's optimiser starts, 21 runs (151 to 153 atoms): 41 to 365 s each on 8 vCPUs (AMD EPYC 9755).", "r²SCAN relaxations of forms, paths and saddles in the DFT code, 31 runs (151 to 153 atoms): 15 to 298 s each on one H100.", "r²SCAN single point, with a search for lower electronic states, in the DFT code, 26 runs (127 to 153 atoms): 32 to 59 s each on one H100.", "PBEsol stresses of the perfect crystal, for its lattice, in the DFT code (1 atoms): 5 s on 16 vCPUs (AMD EPYC).", "PBEsol single point, with a search for lower electronic states, in the DFT code, 12 runs (127 to 153 atoms): 20 to 42 s each on one H100.", "RPBE stresses of the perfect crystal, for its lattice, in the DFT code (1 atoms): 4 s on 16 vCPUs (AMD EPYC).", "RPBE single point, with a search for lower electronic states, in the DFT code, 12 runs (127 to 153 atoms): 19 to 30 s each on one H100.", "r²SCAN single point, with a search for lower electronic states, in the DFT code, 2 runs (151 to 152 atoms): 39 to 46 s each on one H200.", "PBEsol single point, with a search for lower electronic states, in the DFT code (152 atoms): 27 s on one H200.", "RPBE single point, with a search for lower electronic states, in the DFT code (152 atoms): 24 s on one H200.", "r²SCAN relaxations of forms, paths and saddles in the DFT code, 5 runs (127 to 128 atoms): 361 to 1,379 s each on 8 vCPUs (AMD EPYC 9755).", "r²SCAN single point, with a search for lower electronic states, in the DFT code (128 atoms): 265 s on 16 vCPUs (AMD EPYC).", "PBEsol single point, with a search for lower electronic states, in the DFT code (128 atoms): 143 s on 16 vCPUs (AMD EPYC).", "RPBE single point, with a search for lower electronic states, in the DFT code (128 atoms): 108 s on 16 vCPUs (AMD EPYC)."]}